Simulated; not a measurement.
{"formula": "Ba2PoF8", "space_group": "Imm2", "property": "refractive index and optical absorption", "method": {"name": "r²SCAN with spin–orbit coupling, by independent particles, with the shift that would give HSE06's gap without the coupling, and without excitons, local fields or phonons", "program": "dft", "known_error": "In our tests it missed 15 measured gaps of compounds of Tl, Pb or Bi by 0.4 eV on average, mostly too low, and eight refractive indices were 4% too high."}, "notes": ["Each transition is smeared by 0.1 eV, which limits how well an onset is placed.", "The remaining notes are on the crystal's structure and ground state.", "Nearly all the compounds of Po from which the hull is built are copies of like elements' compounds, so a missing competing phase is likelier than usual.", "Without spin–orbit coupling, the gap in r²SCAN of a compound of Pb, Bi or Po can be far wider than the real one, as it is in PbTe and Bi₂Te₃.", "With spin–orbit coupling a gap in r²SCAN is usually too narrow, so it needn't be nearer the real one than the gap without."], "structure": {"cell": {"a": 5.985, "b": 12.101, "c": 4.611}, "sites": [["Ba", "4d", 0, 0.316, 0], ["Po", "2a", 0, 0, 0.1851], ["F", "4c", 0.2652, 0, 0.4885], ["F", "4d", 0, 0.165, 0.4391], ["F", "8e", 0.2487, 0.1259, 0.993]], "relaxed_in": "r²SCAN", "starting_structure": "a guess, made by putting other elements into another crystal's structure, with its cell estimated from like compounds, by learned potentials and a fit to DFT's volumes"}, "values": {"refractive_index_at_long_wavelengths": 1.7, "electronic_permittivity": 2.9, "refractive_index_at_589_nm": 1.73, "refractive_index_at_589_nm_by_polarisation": {"along a": 1.73, "along b": 1.76, "along c": 1.68}, "birefringence_at_long_wavelengths": 0.073, "birefringence_at_589_nm": 0.078, "abbe_number": 40, "onset_of_direct_absorption_at_1_per_μm_eV": 5.32, "onset_above_band_gap_eV": 0.05, "onset_of_direct_absorption_at_10_per_μm_eV": 5.4, "direct_absorption_at_589_nm_per_μm": 0, "efficiency_of_an_ideal_solar_cell_0.5_μm_thick_by_direct_absorption_percent": 0.0}, "ground_state": {"method": "r²SCAN", "program": "dft", "energy_above_hull_meV_per_atom": 5, "magnetic_order": "none"}, "notes_on_the_results": {"notes": ["Every transition is moved up by 1.01 eV, which without the coupling would make the least direct gap 6.61 eV, as in HSE06. The coupling narrows r²SCAN's least direct gap by 1.28 eV, to 4.32 eV, which the shift makes 5.32 eV. It narrows r²SCAN's band gap by 1.10 eV, and the same change turns the 6.38 eV in HSE06 into 5.27 eV.", "Up to 12 eV, the mean ε₂, smoothed by 0.1 eV, has 6 peaks, of which the lowest in energy and the most prominent are 3.5 at 5.6 eV, 3.1 at 8.1 eV, 2.7 at 8.9 eV and 2.3 at 10.4 eV.", "Without the coupling, by the same functional and shift, absorption would reach 1 per μm at 6.61 eV, which is 0.23 eV above its band gap of 6.38 eV; the index at 589 nm would be 1.70; the Abbe number would be 53.7; a film's efficiency would be 0.0%.", "The remaining notes are on the crystal's structure and ground state.", "The crystal's relaxation began in space group Cm with 11 atoms in the primitive cell, and ended within 0.03 Å of the higher symmetry of space group Imm2."]}, "run_times": {"this_property": ["r²SCAN single point (11 atoms, 72 k-points): 19 s on 4 vCPUs (Intel Xeon).", "HSE06 single point with band energies (11 atoms, 32 k-points, bands at 6 k-points): 22 s on 16 vCPUs (Intel Xeon).", "r²SCAN+SOC single point with band energies (11 atoms, 72 k-points, with a search for the band edges over many further k-points): 94 s on 16 vCPUs (Intel Xeon).", "r²SCAN+SOC single point with independent-particle optics (11 atoms, 135 k-points, 8,640-point k-mesh for the optics, 96 empty bands): 47 min on 32 vCPUs (Intel Xeon).", "r²SCAN single point with independent-particle optics (11 atoms, 135 k-points, 8,640-point k-mesh for the optics, 48 empty bands): 8.8 min on 16 vCPUs (Intel Xeon).", "r²SCAN single point with independent-particle optics (11 atoms, 96 k-points, 48 empty bands, k·p interpolation between the k-points): 8.4 min on 4 vCPUs (Intel Xeon).", "Together these used 28 vCPU-hours."]}}